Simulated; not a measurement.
{"formula": "MoCoIr2", "space_group": "Cmcm", "property": "plasma frequency and Fermi velocity", "method": {"name": "r²SCAN", "program": "The DFT code and BoltzTraP2 26.3.1", "known_error": "In our tests on 28 metals, its plasma frequencies missed the measured ones by 13% in the median and were mostly too high, most of all in the magnets Fe and FeSn, at 1.7 and 2.6 times the measured."}, "notes": ["BoltzTraP2 interpolated the bands from 175 irreducible k-points. The sums over the Fermi surface are at 300 K, without spin–orbit coupling. The plasma frequency is Drude's, unscreened. All electrons are taken to have one mean free path λ, which isn't calculated. Correlations that make electrons heavier are left out.", "These are the figures of the magnetic order that is given, and can change much with that order.", "The remaining notes are on the crystal's structure and ground state.", "r²SCAN puts the magnetic metals Cr, Fe and Co too low in energy beside many of their compounds, so one that has been made can seem unstable, most of all where that element is among its competing phases.", "r²SCAN can give a metal moments that are too large, or that the real one lacks, and can choose the wrong order."], "structure": {"cell": {"a": 5.42, "b": 9.347, "c": 4.303}, "sites": [["Mo", "4c", 0, 0.1708, 0.25], ["Co", "4c", 0, 0.6652, 0.25], ["Ir", "8g", 0.2458, 0.4109, 0.25]], "relaxed_in": "r²SCAN", "starting_structure": "a calculated one from the Open Quantum Materials Database"}, "values": {"plasma_frequency_eV": 3.27, "rms_fermi_velocity_1e5_m_per_s": 3.27, "resistivity_times_mean_free_path_1e-16_ohm_m2": 16.2, "lowest_plasma_frequency_eV": 3.24, "highest_plasma_frequency_eV": 3.31, "resistivity_times_mean_free_path_along_best_axis_1e-16_ohm_m2": 15.9, "resistivity_times_mean_free_path_along_worst_axis_1e-16_ohm_m2": 16.4}, "ground_state": {"method": "r²SCAN", "program": "dft", "energy_above_hull_meV_per_atom": 33, "magnetic_order": "antiferromagnetic"}, "notes_on_the_results": {"notes": ["The plasma frequency is 3.31 eV along c, 3.25 along b and 3.24 along a, with a root mean square of 3.27. On their own k-mesh, these sums have 0.52 states per eV and atom at the Fermi level.", "The resistivity times λ is 15.9 × 10⁻¹⁶ Ω m² along a, 16.2 along b and 16.4 along c, with a harmonic mean of 16.2."]}, "run_times": {"this_property": ["r²SCAN single point with band energies, 3 runs (16 atoms, 392 k-points, spin-polarised): from 27 s (bands at 72 k-points) to 79 s (bands at 320 k-points) on 16 vCPUs (AMD EPYC), summing to 2.4 min.", "BoltzTraP2, band interpolation and Boltzmann transport, 2 runs (16 atoms, 18 bands): 5 s (72 irreducible k-points) and 5 s (175 irreducible k-points) on 4 vCPUs (AMD EPYC).", "Together these used 39 vCPU-minutes."]}}